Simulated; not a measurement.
{"formula": "Cs2Ag2ZrTe4", "space_group": "C222", "property": "dielectric response", "method": {"name": "r²SCAN perturbation theory for the field, and r²SCAN+rVV10 finite displacements for the vibrations, at 0 K", "program": "dft", "known_error": "In our tests against measurements, in r²SCAN, electronic permittivities over 5, in transition metals' compounds, were typically 16% too high (12 crystals), and static ones under 20 in those compounds were 13% off (10, mostly measured at room temperature)."}, "notes": ["The indices and the reflectance, at normal incidence, hold well below the gap and above the vibrations, and the polarisability is by Clausius and Mossotti's relation. A single permittivity is a mean over directions, and the single index and the reflectance follow from the mean electronic permittivity. The principal indices are listed lowest first, and the birefringence is their spread.", "Tensors have x along a and y in the plane of a and b, and a Born tensor is that of the atom at its site's listed position, with a row for each direction of the field. An element's sites are numbered in the structure's order.", "The listed frequencies are harmonic, at Γ and transverse, with each degenerate set given once. Stability away from Γ wasn't calculated.", "The static permittivity is for a cell that keeps its shape, so it leaves out any part from a piezoelectric strain.", "The values leave out spin–orbit coupling.", "The remaining notes are on the crystal's structure and ground state.", "r²SCAN+rVV10 puts Cu's and Ag's filled d levels too high, so such a compound's gap is typically 0.6 to 1.1 eV too narrow, and can close."], "values": {"static_permittivity": 8.16, "electronic_permittivity": 5.69, "ionic_permittivity": 2.47, "refractive_index": 2.39, "principal_refractive_indices": [2.285, 2.422, 2.447], "birefringence": 0.162, "reflectance_below_the_gap": 0.168, "electronic_polarisability_Å3_per_formula_unit": 47.4, "static_permittivity_tensor": [[8.36, 0, 0], [0, 8.26, 0], [0, 0, 7.86]], "electronic_permittivity_tensor": [[5.99, 0, 0], [0, 5.22, 0], [0, 0, 5.87]], "born_charges_e": [{"site": "Cs", "mean": 1.44, "tensor": [[1.27, -0.06, 0], [-0.02, 1.78, 0], [0, 0, 1.27]]}, {"site": "Ag1", "mean": 0.56, "tensor": [[0.69, 0, 0], [0, 0.36, 0], [0, 0, 0.64]]}, {"site": "Ag2", "mean": 0.61, "tensor": [[0.71, 0, 0], [0, 0.38, 0], [0, 0, 0.75]]}, {"site": "Zr", "mean": 1.9, "tensor": [[2.38, 0, 0], [0, 1.19, 0], [0, 0, 2.13]]}, {"site": "Te", "mean": -1.49, "tensor": [[-1.58, 0.88, 0.29], [0.43, -1.37, -0.43], [0.24, -0.74, -1.52]]}], "infrared_active_frequencies_cm-1": [39, 41, 48, 48, 51, 58, 62, 66, 70, 83, 83, 103, 104, 107, 124, 125, 127, 227, 229, 230], "permittivity_that_each_adds": [0.04, 0.23, 0.04, 0.01, 0.36, 0.34, 0.22, 0.39, 0.1, 0.1, 0.08, 0.02, 0.07, 0.0, 0.0, 0.09, 0.08, 0.13, 0.05, 0.1], "other_optical_frequencies_cm-1": [56, 88, 119, 158], "highest_polar_longitudinal_frequency_cm-1": 237}, "structure": {"cell": {"a": 6.547, "b": 15.207, "c": 6.543}, "sites": [["Cs", "4k", 0.25, 0.25, 0.2601], ["Ag", "2a", 0, 0, 0], ["Ag", "2c", 0.5, 0, 0.5], ["Zr", "2b", 0, 0.5, 0], ["Te", "8l", 0.2429, 0.3943, 0.7582]], "relaxed_in": "r²SCAN+rVV10", "starting_structure": "a measured one from the Crystallography Open Database"}, "ground_state": {"method": "r²SCAN+rVV10", "program": "dft", "energy_above_hull_meV_per_atom": 0, "magnetic_order": "none"}, "notes_on_the_results": {"notes": ["Of the 2.47 that the ions add to the mean permittivity, 0.39 comes from the vibration at 66 cm⁻¹ (kinetic energy 80% Cs and 13% Ag), 0.36 from that at 51 cm⁻¹ (58% Cs, 22% Te and 20% Ag) and 0.34 from that at 58 cm⁻¹ (67% Cs and 21% Te). The lowest vibration that adds 0.1 or more is at 41 cm⁻¹ (54% Cs, 23% Te and 22% Ag), and adds 0.23. The polar vibrations' mean frequency, weighted by what each adds and taken over inverse squares, is 63 cm⁻¹.", "The lowest optical vibration's kinetic energy is 45% Ag, 32% Te and 23% Cs, and the highest one's 70% Zr and 29% Te."]}, "run_times": {"this_property": ["r²SCAN+rVV10 finite-difference Γ-point phonons with their ground state (9 atoms, 48 k-points): 58 s on 16 vCPUs (AMD EPYC).", "r²SCAN DFPT permittivity and Born charges with their ground state (9 atoms, 48 k-points, further k-points of its own for the field's response): 34 s on 16 vCPUs (AMD EPYC).", "Together these used 25 vCPU-minutes."]}}